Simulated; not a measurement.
{"formula": "KF·2H2O", "space_group": "Pmc2_1", "property": "surface energy and band edges", "of": {"face": "(1 0 0)", "terminations": ["0.5 F (out of FH2O), with H at 1.25 Å beneath it as cut", "F0.5H2O (out of FH2O), with H at 1.25 Å beneath it as cut"]}, "method": {"name": "r²SCAN+rVV10 on a slab, with HSE06 for the band edges that are marked so", "program": "dft", "known_error": "In our tests on ten faces, ionisation energies were on average 0.4 eV off in HSE06 and 0.8 in r²SCAN, and up to 1.1 and 1.7 too low (MgO), and seven faces' affinities 0.3 and 0.4 eV off on average, and up to 0.9 and 1.2; the surface energy is untested."}, "notes": ["The band edges are the crystal's own, and leave out the face's states in the gap, which either side may hold.", "Layers, chains or molecules can stay where the learned potential left them, with forces under the limit, so the outer atoms' moves are unsure.", "The cut shares one plane's atoms unevenly between the two sides, and a face that ends in a whole plane can have very different values.", "The cut breaks 4.5 K–F (2.68 Å) and 4.5 K–O (2.74 Å) bonds per nm², besides 9.1 H–F (1.70 to 1.74 Å) contacts, for the two new faces together.", "The slab's two sides differ, so its energy and stress are their means, and any pair of numbers is in the order of the terminations.", "The slab is bare and stoichiometric. A learned potential (PET-OMat) chose its cut and starting positions, from which r²SCAN+rVV10 relaxed it, with its middle held. A reconstruction may have been missed.", "The remaining notes are on the crystal's structure and ground state.", "The gap in r²SCAN+rVV10 is typically 20 to 30% too narrow, by our tests."], "caution": "Some of these results are doubtful; see the notes after them.", "structure": {"cell": {"a": 4.054, "b": 5.099, "c": 8.654}, "sites": [["K", "2a", 0, 0.1093, 0], ["O", "2a", 0, 0.3009, 0.2903], ["O", "2b", 0.5, 0.2068, 0.6048], ["H", "2b", 0.5, 0.2739, 0.7106], ["H", "2b", 0.5, 0.3621, 0.5386], ["H", "4c", 0.1906, 0.4054, 0.3228], ["F", "2b", 0.5, 0.4028, 0.893]], "relaxed_in": "r²SCAN+rVV10", "starting_structure": "a calculated one from the Materials Project", "slab": {"atoms": 80, "thickness_A": 20.3, "surface_cell": {"a": 5.1, "b": 8.65, "gamma": 90.0}}}, "values": {"mean_surface_energy_J_per_m2": 0.34, "ionisation_energy_eV": [7.28, 7.01], "electron_affinity_eV": [1.42, 1.15], "ionisation_energy_hse06_eV": [8.26, 7.98], "electron_affinity_hse06_eV": [0.99, 0.71], "filled_surface_states_above_valence_top_eV": 0.15, "mean_tensile_surface_stress_averaged_over_directions_N_per_m": 0.6, "outer_atoms_move_out_from_slab_middle_A": [{"F": -1.16}, {"O": {"least": -0.36, "greatest": 0.0}, "H": {"least": -0.23, "greatest": 0.52}, "F": -0.19}]}, "ground_state": {"method": "r²SCAN+rVV10", "program": "dft", "energy_above_hull_meV_per_atom": 0, "magnetic_order": "none"}, "notes_on_the_results": {"notes": ["Relaxing moves H atoms by up to 3.0 Å, so the values are of a face that has rearranged, and may no longer end as it was cut."]}, "run_times": {"this_property": ["The learned potential PET-OMat, first guess at the structure, which DFT may not use (16 atoms): 10 s on 4 vCPUs (AMD EPYC).", "The learned potential PET-OMat, screening and relaxations of candidate slabs, 3 runs (at most 128 atoms): from 3.2 min (1 face) to 9.7 min (12 faces) on 16 vCPUs, summing to 18 min.", "r²SCAN+rVV10 relaxation in a fixed cell, 7 runs (cell with vacuum): from 20 s (48 atoms, 8 k-points, 7 steps) to 76 s (48 atoms, 8 k-points, 13 steps) on 16 vCPUs, summing to 4.4 min.", "r²SCAN+rVV10 single point, 10 runs (cell with vacuum): from 10 s (48 atoms, 15 k-points) to 45 s (80 atoms, 12 k-points) on 16 vCPUs, summing to 3.6 min.", "r²SCAN+rVV10 single point, 4 runs: from 8 s (16 atoms, 75 k-points) to 37 s (48 atoms, 6 k-points, cell with vacuum) on 4 vCPUs (Intel Xeon), summing to 64 s.", "r²SCAN+rVV10 single point with band energies, 3 runs (cell with vacuum): from 46 s (64 atoms, 15 k-points, bands at 26 k-points) to 73 s (80 atoms, 12 k-points, bands at 29 k-points) on 16 vCPUs (AMD EPYC), summing to 2.8 min.", "r²SCAN+rVV10 single point with band energies, 2 runs (16 atoms, bands at 1 k-point): 13 s (40 k-points) and 14 s (32 k-points) on 4 vCPUs (Intel Xeon).", "HSE06 single point (16 atoms, 32 k-points): 9 s on 16 vCPUs (AMD EPYC).", "HSE06 single point, 3 runs (cell with vacuum): from 33 s to 42 s (both of those: 48 atoms, 6 k-points) on 16 vCPUs (AMD EPYC), summing to 1.9 min.", "Together these used 8.2 vCPU-hours.", "These runs were for 4 cuts of its faces together."]}}